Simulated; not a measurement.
{"material": "amorphous SiO₂/largely crystalline HfO₂ with an oxide layer of 50% Ca and 50% Mg, at 10.9×10¹⁴ cations/cm²", "family": "thinner and thicker dipole layers between amorphous silica and largely crystalline hafnia", "design": {"dopant": "Ca", "codopant": "Mg", "share": 50, "cations": 12}, "added_cations_1e14_per_cm2": {"Ca": 5.44, "Mg": 5.44}, "method": "Learned potentials made this structure. NEP89 quenched the two films, and PET-MAD relaxed them, and then, with every mass set to 25 u, melted the middle of the stack at 5000 K, held it at 3200 K for 4.5 ps, cooled it to 1400 K in 9 ps and then to 100 K, and relaxed it. r²SCAN at 500 eV (PAW, Γ point, dipole correction) then relaxed it for up to 12 steps, towards 0.12 eV/Å. Atoms tagged 0 stayed where the potentials put them, and those tagged 2 moved as one body. The undoped stacks' and crystalline oxides' values were calculated beforehand in the DFT code, with the same PAW files. A threshold shift is the vacuum step of a blank, which is the same stack with a layer of HfO₂, less this stack's. The blank's layer has as many cations as this one. What HSE06 adds to the blank is taken from a blank with eight. No cell was tested for whether bonds still join the silica to the hafnia.", "check_against_measurements": "At this dose the method failed its check. With La, Al and Y, mean shifts from the blank were 0.37 V off, where predicting no shift gives 0.29, though the three came out in the measured order. From the stack with no layer, which wasn't the check's zero, they were 0.20 V off. The measured values were interpolated or scaled from other doses, and the other elements and quantities are unchecked at this one. No measured shift was compared for Ca. Measured with Mg alone, in other stacks: −0.2 V (Ritzenthaler et al., ICICDT 2015) and −0.5 V (Sato et al., VLSI Symposium 2008), both at unknown doses.", "limits": "There is no silicon channel, gate metal or fixed charge, and the layer was put at the interface by hand. The potentials have no explicit long-range electrostatics. PET-MAD's energies favour large dipoles more than r²SCAN's do, so it probably exaggerates differences between layers. The slab's free faces can set its gap. The melt's height is fixed by an assumed volume for each oxide, which the added thickness mostly repeats.", "note": "This is one small glass. Its step scatters from glass to glass by 0.6 to 1.2 V, depending on the layer, so only the mean of many is a prediction. A state's shares are as the DFT code divides it among the atoms, and another division would give other shares.", "zero_of_the_shifts": "The blank only adds HfO₂ to HfO₂, which should shift nothing, yet its vacuum step lies 0.41 ± 0.05 V from that of the stack with no layer, for an unknown cause. So the zero of these shifts is unsure by about that much, and those from the blank were mostly more negative than the measured ones.", "threshold_shift_of_all_cells_V": {"mean": -1.0, "standard_error": 0.08, "cells": 127, "mean_from_the_stack_with_no_layer": -0.579}, "r2SCAN": {"vacuum_step_hafnia_less_silica_eV": -1.665, "slab_gap_eV": 3.826, "highest_filled_state_shares": {"O": 0.94, "Si": 0.05, "Hf": 0.0, "Mg": 0.01, "Ca": 0.0}, "lowest_empty_state_shares": {"O": 0.43, "Si": 0.0, "Hf": 0.56, "Mg": 0.01, "Ca": 0.01}, "threshold_shift_V": -0.614, "largest_force_left_eV_per_angstrom": 0.048, "dopants": {"Ca": {"effective_coordination_number": 5.78, "oxygen_bond_angstrom": 2.401, "share_of_its_oxygens_on_Si": 0.39, "share_of_its_oxygens_on_Hf": 0.71}, "Mg": {"effective_coordination_number": 4.2, "oxygen_bond_angstrom": 2.016, "share_of_its_oxygens_on_Si": 0.52, "share_of_its_oxygens_on_Hf": 0.52}}, "Si_O_Si_bridges": 41, "oxygens_on_one_Si": 14, "O_O_bonds": 0}, "structure_from_the_learned_potentials": {"cell_angstrom": [10.5, 10.5, 29.0], "elements": "O O O Si O O Si O O Si Si Si O O Si Si O Si O Si O Si Si Si O O Si O Si O O O Si Si O O Si O O Si O O Si O O O O O O O O O O Si O Si Si O O Si O O O O O O O O Si O O O O Hf Hf O O O O O O O O Hf Hf O O Hf O O O Hf O O O O Hf Hf O O O O Hf O Hf O O O Hf O Hf Hf O O O O O Hf Hf Hf O O O Hf Hf O O Hf O Hf O O O Hf O Hf O O O O Hf O Hf O Mg Ca Ca O Ca O O Mg O Mg Mg Ca Ca Mg O O Ca O O O O O O Mg", "tags": "011011110011110001000010000011011101011110111101000011001110011110001010212112212221211212111111112222111222212212111221122122111222221121122211111111111111111111111111", "positions_angstrom": [[9.99, 1.163, 5.323], [6.908, 1.237, 10.853], [8.694, 0.134, 13.702], [6.334, 0.602, 7.113], [10.139, 8.198, 9.296], [7.496, 5.445, 14.037], [8.172, 2.262, 10.781], [0.318, 9.421, 11.352], [8.33, 4.993, 7.816], [7.31, 4.896, 9.08], [0.171, 1.765, 9.268], [4.416, 8.569, 9.85], [8.05, 9.257, 10.584], [1.282, 5.212, 10.367], [10.016, 8.405, 7.704], [2.273, 7.023, 6.933], [2.165, 5.665, 6.035], [6.08, 6.092, 13.639], [5.89, 4.426, 8.399], [10.462, 2.546, 6.112], [2.137, 4.033, 8.105], [7.879, 7.685, 5.89], [2.777, 3.107, 13.764], [8.198, 4.75, 6.199], [9.816, 9.944, 7.203], [5.176, 10.099, 6.561], [4.969, 8.501, 6.783], [7.59, 0.715, 6.095], [5.586, 2.426, 15.12], [7.238, 6.208, 9.917], [8.616, 7.689, 7.328], [4.268, 2.665, 14.196], [1.078, 3.996, 11.441], [9.568, 8.513, 10.779], [2.608, 6.528, 8.458], [7.84, 3.658, 10.082], [9.007, 10.452, 5.878], [2.981, 6.597, 12.484], [2.43, 3.387, 12.193], [6.893, 10.329, 10.074], [2.358, 0.182, 12.027], [3.49, 7.952, 6.339], [4.107, 5.973, 11.533], [9.146, 7.367, 11.818], [9.194, 1.379, 9.85], [6.692, 1.861, 14.076], [8.546, 9.016, 5.126], [0.181, 4.597, 12.63], [6.987, 0.029, 8.478], [0.841, 7.789, 6.983], [8.214, 6.169, 5.356], [1.482, 3.083, 5.752], [4.768, 7.292, 10.776], [8.258, 1.7, 13.782], [6.249, 7.796, 6.045], [5.566, 3.624, 7.001], [2.471, 5.15, 9.278], [5.222, 6.352, 15.049], [1.213, 0.525, 9.458], [2.477, 4.132, 6.52], [10.492, 2.224, 7.695], [6.116, 3.682, 15.96], [5.479, 9.648, 10.477], [2.878, 9.08, 9.961], [3.756, 4.991, 10.263], [5.664, 2.043, 7.313], [4.088, 3.887, 6.372], [4.992, 8.235, 8.372], [1.772, 10.078, 10.693], [6.736, 4.058, 5.952], [1.771, 1.988, 14.428], [9.41, 3.754, 5.769], [3.531, 0.499, 21.86], [1.325, 3.805, 18.658], [2.119, 5.755, 22.345], [7.67, 2.321, 20.31], [2.997, 7.456, 17.784], [8.74, 2.257, 23.824], [8.741, 9.253, 23.826], [7.498, 5.815, 20.132], [1.004, 0.506, 22.059], [6.255, 4.007, 22.06], [0.682, 9.256, 23.872], [8.358, 9.388, 15.366], [10.035, 0.505, 23.452], [2.38, 5.648, 20.182], [1.456, 10.441, 17.489], [2.12, 9.255, 22.345], [10.232, 4.604, 19.53], [8.74, 5.757, 23.827], [8.666, 2.356, 18.065], [4.12, 4.27, 19.89], [10.082, 0.19, 19.128], [5.208, 1.272, 16.211], [8.311, 5.085, 17.388], [0.184, 7.804, 17.714], [6.429, 7.578, 19.554], [9.9, 6.284, 16.695], [8.783, 7.5, 21.867], [3.49, 9.253, 23.818], [8.783, 0.501, 21.869], [0.681, 2.256, 23.873], [10.196, 0.773, 17.103], [4.859, 8.826, 19.941], [3.25, 7.517, 19.722], [6.256, 0.508, 22.059], [3.53, 4.003, 21.862], [1.002, 4.005, 22.057], [4.783, 7.505, 23.446], [1.952, 2.41, 20.12], [7.371, 9.256, 22.352], [2.118, 2.256, 22.344], [8.44, 7.504, 15.859], [5.929, 2.256, 23.873], [6.241, 7.848, 17.638], [4.915, 6.118, 19.646], [3.314, 3.999, 18.112], [4.782, 0.504, 23.445], [10.035, 4.005, 23.451], [1.829, 8.625, 16.637], [5.045, 2.555, 20.071], [1.005, 7.505, 22.059], [6.256, 7.507, 22.061], [8.426, 4.094, 19.496], [4.783, 4.005, 23.446], [5.93, 5.755, 23.874], [10.319, 5.917, 14.791], [5.443, 9.856, 16.921], [6.241, 7.589, 13.026], [7.37, 2.257, 22.351], [3.488, 2.254, 23.815], [3.49, 5.757, 23.816], [0.683, 5.754, 23.871], [10.035, 7.505, 23.451], [8.311, 10.369, 17.109], [8.121, 0.65, 19.313], [3.532, 7.501, 21.86], [7.733, 9.131, 20.14], [1.934, 9.062, 20.215], [8.78, 4.004, 21.869], [7.37, 5.756, 22.353], [5.93, 9.258, 23.873], [4.781, 0.61, 20.007], [10.471, 9.888, 15.542], [6.859, 6.354, 16.226], [0.41, 3.696, 15.192], [0.64, 0.222, 13.424], [8.675, 2.402, 12.352], [2.955, 1.427, 16.585], [2.459, 4.486, 14.583], [0.585, 2.838, 10.421], [1.661, 0.457, 19.452], [9.055, 2.34, 15.098], [9.183, 5.834, 13.122], [6.995, 7.499, 11.244], [4.231, 8.322, 14.054], [10.126, 8.36, 19.926], [1.595, 6.105, 13.756], [3.549, 0.533, 18.617], [6.24, 0.307, 18.66], [3.37, 5.607, 16.336], [5.252, 5.259, 12.469], [6.359, 9.421, 15.278], [2.177, 7.505, 15.055], [0.86, 2.45, 17.244], [0.989, 5.088, 17.076], [3.648, 9.559, 16.096], [7.921, 3.308, 16.486]]}, "structure_after_r2SCAN": {"cell_angstrom": [10.5, 10.5, 29.0], "elements": "O O O Si O O Si O O Si Si Si O O Si Si O Si O Si O Si Si Si O O Si O Si O O O Si Si O O Si O O Si O O Si O O O O O O O O O O Si O Si Si O O Si O O O O O O O O Si O O O O Hf Hf O O O O O O O O Hf Hf O O Hf O O O Hf O O O O Hf Hf O O O O Hf O Hf O O O Hf O Hf Hf O O O O O Hf Hf Hf O O O Hf Hf O O Hf O Hf O O O Hf O Hf O O O O Hf O Hf O Mg Ca Ca O Ca O O Mg O Mg Mg Ca Ca Mg O O Ca O O O O O O Mg", "tags": "011011110011110001000010000011011101011110111101000011001110011110001010212112212221211212111111112222111222212212111221122122111222221121122211111111111111111111111111", "positions_angstrom": [[9.99, 1.163, 5.323], [6.873, 1.257, 10.836], [8.458, 0.225, 13.48], [6.334, 0.602, 7.113], [10.13, 8.212, 9.292], [7.321, 5.495, 13.966], [8.158, 2.248, 10.698], [0.257, 9.498, 11.302], [8.33, 4.993, 7.816], [7.31, 4.896, 9.08], [0.124, 1.763, 9.251], [4.375, 8.587, 9.815], [7.998, 9.276, 10.545], [1.16, 5.282, 10.25], [10.016, 8.405, 7.704], [2.273, 7.023, 6.933], [2.165, 5.665, 6.035], [5.924, 6.19, 13.562], [5.89, 4.426, 8.399], [10.462, 2.546, 6.112], [2.137, 4.033, 8.105], [7.879, 7.685, 5.89], [2.598, 3.254, 13.573], [8.198, 4.75, 6.199], [9.816, 9.944, 7.203], [5.176, 10.099, 6.561], [4.969, 8.501, 6.783], [7.59, 0.715, 6.095], [5.398, 2.6, 14.896], [7.246, 6.173, 9.966], [8.616, 7.689, 7.328], [4.088, 2.79, 13.96], [0.894, 4.092, 11.322], [9.52, 8.564, 10.746], [2.608, 6.528, 8.458], [7.844, 3.627, 9.994], [9.007, 10.452, 5.878], [2.826, 6.698, 12.292], [2.258, 3.461, 12.003], [6.845, 10.349, 10.063], [2.389, 0.001, 12.09], [3.49, 7.952, 6.339], [4.0, 6.016, 11.457], [9.103, 7.441, 11.794], [9.156, 1.298, 9.801], [6.574, 2.1, 13.885], [8.546, 9.016, 5.126], [0.012, 4.698, 12.51], [6.987, 0.029, 8.478], [0.841, 7.789, 6.983], [8.214, 6.169, 5.356], [1.482, 3.083, 5.752], [4.727, 7.299, 10.708], [8.123, 1.799, 13.622], [6.249, 7.796, 6.045], [5.566, 3.624, 7.001], [2.417, 5.156, 9.253], [5.033, 6.521, 14.916], [1.251, 0.618, 9.531], [2.477, 4.132, 6.52], [10.492, 2.224, 7.695], [5.864, 3.852, 15.769], [5.424, 9.673, 10.46], [2.837, 9.093, 9.886], [3.682, 4.977, 10.239], [5.664, 2.043, 7.313], [4.088, 3.887, 6.372], [4.992, 8.235, 8.372], [1.768, 10.063, 10.695], [6.736, 4.058, 5.952], [1.572, 2.152, 14.229], [9.41, 3.754, 5.769], [3.287, 0.745, 21.516], [1.106, 4.058, 18.38], [1.874, 6.002, 22.0], [7.42, 2.558, 19.971], [2.756, 7.728, 17.457], [8.495, 2.504, 23.48], [8.497, 9.499, 23.481], [7.251, 6.048, 19.806], [0.759, 0.753, 21.715], [6.01, 4.254, 21.716], [0.438, 9.503, 23.527], [8.098, 9.516, 15.136], [9.791, 0.752, 23.107], [2.134, 5.876, 19.833], [1.232, 10.719, 17.121], [1.876, 9.502, 22.001], [9.98, 4.836, 19.205], [8.496, 6.004, 23.482], [8.44, 2.57, 17.736], [3.906, 4.513, 19.557], [9.856, 0.428, 18.792], [5.017, 1.431, 15.951], [8.066, 5.28, 17.14], [-0.03, 8.021, 17.448], [6.189, 7.82, 19.279], [9.685, 6.475, 16.485], [8.539, 7.747, 21.523], [3.245, 9.5, 23.474], [8.539, 0.748, 21.524], [0.437, 2.503, 23.528], [9.953, 1.025, 16.752], [4.609, 9.065, 19.614], [3.002, 7.767, 19.379], [6.011, 0.755, 21.715], [3.286, 4.249, 21.517], [0.758, 4.252, 21.712], [4.539, 7.752, 23.102], [1.744, 2.63, 19.803], [7.127, 9.503, 22.008], [1.874, 2.503, 22.0], [8.213, 7.655, 15.66], [5.685, 2.502, 23.529], [6.022, 8.076, 17.371], [4.671, 6.367, 19.314], [3.1, 4.213, 17.796], [4.538, 0.751, 23.101], [9.791, 4.252, 23.106], [1.561, 8.884, 16.287], [4.809, 2.795, 19.736], [0.76, 7.752, 21.714], [6.012, 7.754, 21.717], [8.176, 4.319, 19.171], [4.539, 4.252, 23.101], [5.686, 6.002, 23.529], [10.123, 6.095, 14.602], [5.163, 10.032, 16.651], [6.158, 7.662, 12.921], [7.126, 2.503, 22.007], [3.244, 2.5, 23.471], [3.246, 6.004, 23.472], [0.439, 6.001, 23.527], [9.791, 7.751, 23.106], [8.087, 10.572, 16.819], [7.889, 0.892, 18.962], [3.288, 7.748, 21.516], [7.497, 9.373, 19.821], [1.694, 9.312, 19.875], [8.536, 4.251, 21.524], [7.126, 6.003, 22.009], [5.685, 9.504, 23.528], [4.544, 0.853, 19.683], [10.24, 9.995, 15.277], [6.641, 6.539, 16.096], [0.231, 3.899, 14.975], [0.489, 0.35, 13.267], [8.673, 2.483, 12.244], [2.763, 1.688, 16.307], [2.283, 4.647, 14.357], [0.37, 2.921, 10.35], [1.422, 0.695, 19.08], [8.945, 2.39, 14.947], [8.979, 5.901, 12.999], [6.925, 7.554, 11.165], [4.018, 8.576, 13.74], [9.882, 8.646, 19.588], [1.377, 6.294, 13.516], [3.33, 0.723, 18.283], [6.006, 0.518, 18.359], [3.131, 5.862, 16.087], [5.091, 5.316, 12.441], [6.107, 9.59, 15.02], [1.945, 7.738, 14.735], [0.626, 2.697, 16.996], [0.816, 5.329, 16.81], [3.392, 9.784, 15.765], [7.705, 3.531, 16.173]]}, "run_times": ["melt and quench of 2 cells with the learned potential PET-MAD, 64 runs (168 atoms): 3,122 to 6,261 s each on 4 vCPUs (AMD EPYC, Intel Xeon).", "r²SCAN relaxation, 127 runs (168 atoms): 114 to 1,164 s each on 16 vCPUs (AMD EPYC, Intel Xeon).", "HSE06 single point, 4 runs (168 atoms): 612 to 856 s each on 16 vCPUs (AMD EPYC, Intel Xeon)."]}